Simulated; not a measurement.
{"material": "amorphous SiO₂/largely crystalline HfO₂ with an oxide layer of 75% Gd and 25% Th", "family": "dipole layers between amorphous silica and largely crystalline hafnia", "design": {"dopant": "Gd", "codopant": "Th", "share": 25}, "added_cations_1e14_per_cm2": {"Gd": 5.44, "Th": 1.81}, "method": "Learned potentials made this structure. NEP89 quenched the two films, and PET-MAD relaxed them, and then, with every mass set to 25 u, melted the middle of the stack at 5000 K, held it at 3200 K for 4.5 ps, cooled it to 1400 K in 9 ps and then to 100 K, and relaxed it. r²SCAN in VASP at 420 eV (PAW, Γ point, dipole correction) then relaxed it for up to 12 steps, towards 0.12 eV/Å. Atoms tagged 0 stayed where the potentials put them, and those tagged 2 moved as one body. A threshold shift is the vacuum step of a blank, which is the same stack with a layer of HfO₂, less this stack's. The learned potential is poor for open 4f shells, so it melted Y in place of Gd, and only the DFT relaxation tells the two apart. There Gd is trivalent, with its 4f electrons held in the core, so their levels are left out of the gap. Our DFT code has no PAW file of Eu, Gd or Yb with 4f in the core, so VASP calculated these cells. The undoped ones are our DFT code's.", "check_against_measurements": "This method missed its check: for six elements, differences between mean shifts were 0.32 V off, where 0.25 was allowed and predicting no change gives 0.44. That supports a large change's direction, and not its size. The other quantities are unchecked. Measured with Gd alone, in other stacks: about −0.35 V from a cap of unknown dose, though +0.11 V without the gate's silicon overlayer (Caraveo-Frescas et al., Applied Physics Letters, 2012). No measured shift was compared for Th.", "limits": "There is no silicon channel, gate metal or fixed charge, and the layer was put at the interface by hand. The potentials have no explicit long-range electrostatics. PET-MAD's energies favour large dipoles more than r²SCAN's do, so it probably exaggerates differences between layers. The slab's free faces can set its gap. The melt's height is fixed by an assumed volume for each oxide, which the added thickness mostly repeats.", "note": "This is one small glass. Its step scatters from glass to glass by 0.6 to 1.2 V, depending on the layer, so only the mean of many is a prediction. A state's shares are of its weight inside VASP's PAW spheres, and another division would give other shares.", "zero_of_the_shifts": "The blank only adds HfO₂ to HfO₂, which should shift nothing, yet its vacuum step lies 0.26 ± 0.05 V from that of the stack with no layer, for an unknown cause. So the zero of these shifts is unsure by about that much, and those from the blank were mostly more negative than the measured ones.", "threshold_shift_of_all_cells_V": {"mean": -0.355, "standard_error": 0.073, "cells": 128, "mean_from_the_stack_with_no_layer": -0.09}, "r2SCAN": {"vacuum_step_hafnia_less_silica_eV": 0.098, "slab_gap_eV": 3.822, "highest_filled_state_shares": {"O": 0.91, "Si": 0.0, "Hf": 0.06, "Gd": 0.04, "Th": 0.0}, "lowest_empty_state_shares": {"O": 0.43, "Si": 0.25, "Hf": 0.01, "Gd": 0.05, "Th": 0.27}, "threshold_shift_V": -1.775, "largest_force_left_eV_per_angstrom": 0.166, "dopants": {"Gd": {"effective_coordination_number": 5.03, "oxygen_bond_angstrom": 2.273, "share_of_its_oxygens_on_Si": 0.39, "share_of_its_oxygens_on_Hf": 0.64}, "Th": {"effective_coordination_number": 4.98, "oxygen_bond_angstrom": 2.308, "share_of_its_oxygens_on_Si": 0.8, "share_of_its_oxygens_on_Hf": 0.1}}, "Si_O_Si_bridges": 40, "oxygens_on_one_Si": 16, "O_O_bonds": 0}, "structure_from_the_learned_potentials": {"cell_angstrom": [10.5, 10.5, 30.0], "elements": "O O O O Si O O Si Si Si O O Si O O O O Si Si O O O O O Si Si O Si O O O O O Si Si Si O Si Si Si Si O O O O O O Si O O O O O O O O O O Si Si Si O O Si O O Si O O O Si O O O Hf O O Hf O O O Hf O O Hf O Hf Hf O O O O Hf Hf Hf O O O Hf Hf O O O O O O O Hf Hf Hf Hf O O Hf Hf O O O O Hf O O Hf Hf O Hf O Hf O O O Hf O O O O O O Hf O O O O O O Gd Gd O O O O O Th Gd O O O Gd Gd Gd O O O Th O", "tags": "010010111110011101101110100110101000000001110010011010100001000001101110212112121222212221121112211222222211111112221111121121121212121222221211111111111111111111111", "positions_angstrom": [[6.782, 2.084, 7.736], [8.532, 8.239, 11.242], [2.41, 1.189, 8.534], [6.141, 0.869, 5.497], [8.82, 2.863, 15.782], [6.708, 7.78, 6.765], [5.415, 5.86, 12.226], [0.021, 2.169, 11.14], [10.004, 5.119, 9.975], [8.586, 8.649, 12.879], [4.347, 3.515, 13.067], [4.824, 8.987, 5.618], [7.979, 6.825, 7.183], [5.647, 0.293, 12.661], [4.681, 6.362, 9.828], [8.408, 5.54, 10.221], [10.348, 5.186, 8.418], [2.409, 0.449, 9.982], [8.889, 7.145, 10.102], [9.706, 1.882, 8.139], [1.376, 1.334, 10.876], [8.049, 2.949, 14.349], [10.488, 3.703, 10.596], [5.014, 4.557, 7.934], [5.191, 10.242, 11.198], [10.426, 5.354, 6.803], [1.465, 5.712, 6.351], [3.858, 2.957, 14.532], [2.042, 9.411, 9.619], [2.702, 5.34, 8.629], [10.462, 6.646, 10.452], [10.083, 3.88, 6.246], [9.824, 7.9, 13.718], [9.359, 0.531, 8.973], [7.016, 2.098, 6.124], [4.957, 0.007, 6.225], [5.346, 5.989, 5.675], [6.513, 0.741, 8.593], [1.21, 9.049, 8.257], [5.143, 7.518, 6.285], [9.977, 2.309, 6.592], [9.925, 7.015, 16.361], [0.548, 5.756, 14.416], [3.345, 4.242, 15.337], [9.336, 6.486, 6.308], [7.905, 10.429, 8.612], [3.724, 0.344, 10.883], [2.366, 6.455, 7.502], [0.948, 1.643, 6.258], [7.16, 8.383, 13.511], [6.146, 0.673, 10.194], [7.331, 5.355, 7.372], [10.214, 9.888, 16.201], [8.602, 1.874, 5.784], [4.296, 3.928, 10.52], [1.222, 7.476, 8.047], [6.362, 3.542, 5.723], [3.753, 7.246, 7.148], [2.174, 0.802, 6.938], [4.578, 7.076, 11.28], [5.979, 4.816, 6.653], [10.334, 9.829, 8.532], [5.356, 10.391, 7.822], [4.13, 4.898, 9.25], [1.809, 9.721, 6.909], [5.238, 8.604, 11.112], [5.202, 4.202, 11.892], [3.577, 0.885, 6.117], [9.321, 1.2, 10.476], [3.18, 7.153, 12.017], [9.659, 6.58, 14.776], [8.545, 7.534, 8.503], [7.568, 5.505, 22.677], [2.082, 3.892, 20.356], [2.316, 6.624, 22.974], [2.271, 6.758, 20.807], [7.919, 6.344, 18.734], [9.318, 1.372, 22.975], [6.11, 9.243, 20.578], [7.566, 8.031, 22.485], [8.965, 10.246, 13.035], [4.066, 4.04, 24.074], [4.058, 2.784, 22.49], [5.816, 7.997, 24.436], [2.316, 1.375, 22.975], [8.198, 5.992, 14.593], [5.818, 6.623, 22.968], [4.065, 9.289, 24.071], [2.319, 5.19, 24.503], [4.021, 1.646, 18.537], [2.454, 9.28, 20.48], [0.563, 8.03, 22.487], [7.633, 7.702, 20.304], [2.501, 0.154, 18.897], [3.964, 2.703, 20.306], [5.819, 5.188, 24.497], [0.564, 2.781, 22.492], [0.674, 6.936, 18.725], [4.18, 8.375, 16.882], [5.817, 1.373, 22.973], [9.317, 2.745, 24.445], [2.314, 7.997, 24.443], [5.816, 10.437, 24.5], [2.317, 10.439, 24.501], [4.066, 0.258, 22.681], [7.566, 2.781, 22.489], [7.079, 0.859, 18.564], [0.838, 8.404, 17.08], [7.288, 0.396, 20.41], [0.428, 2.648, 20.28], [4.281, 8.226, 20.308], [5.059, 2.034, 15.152], [8.076, 1.666, 16.553], [0.566, 9.286, 24.072], [7.567, 9.285, 24.07], [9.317, 10.436, 24.502], [6.071, 3.544, 17.423], [0.574, 9.474, 18.831], [5.813, 6.732, 20.698], [5.803, 1.645, 17.191], [9.45, 7.042, 20.892], [7.567, 0.256, 22.683], [2.482, 5.465, 19.18], [9.696, 5.456, 18.141], [9.316, 7.994, 24.44], [0.718, 8.123, 20.394], [4.228, 9.44, 18.712], [7.568, 4.039, 24.07], [5.69, 1.604, 20.875], [9.316, 5.188, 24.499], [0.747, 1.557, 18.621], [0.567, 4.037, 24.076], [2.362, 1.44, 20.753], [5.816, 2.748, 24.441], [2.362, 7.411, 16.239], [0.567, 0.254, 22.682], [0.569, 5.503, 22.683], [2.315, 2.748, 24.447], [9.319, 6.622, 22.97], [4.058, 8.033, 22.487], [9.24, 1.358, 20.751], [4.066, 5.507, 22.682], [4.276, 4.454, 19.381], [9.844, 4.126, 19.555], [5.136, 10.173, 16.338], [9.386, 0.444, 18.039], [5.857, 5.498, 18.247], [10.38, 2.323, 15.506], [9.201, 4.232, 16.595], [5.661, 6.974, 16.615], [3.902, 6.949, 18.638], [8.532, 9.371, 19.621], [0.484, 0.474, 14.318], [4.193, 10.443, 14.433], [2.606, 1.859, 14.393], [1.294, 4.763, 17.7], [2.055, 9.593, 13.872], [6.194, 6.808, 14.481], [2.31, 7.428, 13.953], [1.24, 4.103, 15.708], [4.309, 8.196, 14.636], [6.606, 3.433, 11.766], [10.096, 2.135, 12.677], [7.632, 1.724, 12.652], [2.384, 9.841, 16.992]]}, "structure_after_r2SCAN": {"cell_angstrom": [10.5, 10.5, 30.0], "elements": "O O O O Si O O Si Si Si O O Si O O O O Si Si O O O O O Si Si O Si O O O O O Si Si Si O Si Si Si Si O O O O O O Si O O O O O O O O O O Si Si Si O O Si O O Si O O O Si O O O Hf O O Hf O O O Hf O O Hf O Hf Hf O O O O Hf Hf Hf O O O Hf Hf O O O O O O O Hf Hf Hf Hf O O Hf Hf O O O O Hf O O Hf Hf O Hf O Hf O O O Hf O O O O O O Hf O O O O O O Gd Gd O O O O O Th Gd O O O Gd Gd Gd O O O Th O", "tags": "010010111110011101101110100110101000000001110010011010100001000001101110212112121222212221121112211222222211111112221111121121121212121222221211111111111111111111111", "positions_angstrom": [[6.782, 2.084, 7.736], [8.393, 8.23, 11.183], [2.41, 1.189, 8.534], [6.141, 0.869, 5.497], [8.41, 2.741, 15.693], [6.708, 7.78, 6.765], [5.228, 5.838, 12.187], [0.002, 2.172, 11.179], [9.975, 5.108, 9.974], [8.422, 8.638, 12.822], [4.132, 3.519, 13.043], [4.824, 8.987, 5.618], [7.979, 6.825, 7.183], [5.603, 0.252, 12.616], [4.755, 6.344, 9.758], [8.37, 5.511, 10.182], [10.348, 5.186, 8.418], [2.379, 0.459, 9.988], [8.833, 7.124, 10.099], [9.706, 1.882, 8.139], [1.353, 1.359, 10.856], [7.765, 2.873, 14.212], [10.464, 3.7, 10.602], [5.014, 4.557, 7.934], [5.151, 10.219, 11.161], [10.426, 5.354, 6.803], [1.465, 5.712, 6.351], [3.599, 2.963, 14.497], [2.038, 9.416, 9.615], [2.702, 5.34, 8.629], [10.406, 6.64, 10.477], [10.083, 3.88, 6.246], [9.654, 7.825, 13.587], [9.359, 0.531, 8.973], [7.016, 2.098, 6.124], [4.957, 0.007, 6.225], [5.346, 5.989, 5.675], [6.513, 0.741, 8.593], [1.21, 9.049, 8.257], [5.143, 7.518, 6.285], [9.977, 2.309, 6.592], [9.602, 6.794, 16.123], [0.275, 5.608, 14.12], [3.119, 4.246, 15.322], [9.336, 6.486, 6.308], [7.905, 10.429, 8.612], [3.698, 0.368, 10.879], [2.366, 6.455, 7.502], [0.948, 1.643, 6.258], [6.986, 8.384, 13.442], [6.128, 0.663, 10.182], [7.331, 5.355, 7.372], [9.739, 9.652, 16.017], [8.602, 1.874, 5.784], [4.14, 3.922, 10.506], [1.222, 7.476, 8.047], [6.362, 3.542, 5.723], [3.753, 7.246, 7.148], [2.174, 0.802, 6.938], [4.486, 7.062, 11.187], [5.979, 4.816, 6.653], [10.334, 9.829, 8.532], [5.356, 10.391, 7.822], [4.13, 4.898, 9.25], [1.809, 9.721, 6.909], [5.153, 8.592, 11.043], [5.03, 4.172, 11.886], [3.577, 0.885, 6.117], [9.311, 1.204, 10.47], [3.02, 7.12, 11.755], [9.407, 6.425, 14.522], [8.545, 7.534, 8.503], [7.113, 5.27, 22.4], [1.63, 3.669, 20.106], [1.861, 6.389, 22.697], [1.812, 6.555, 20.565], [7.51, 6.205, 18.487], [8.863, 1.138, 22.698], [5.647, 9.023, 20.285], [7.11, 7.796, 22.208], [8.837, 10.217, 12.962], [3.611, 3.805, 23.797], [3.603, 2.549, 22.214], [5.361, 7.762, 24.16], [1.86, 1.14, 22.698], [7.954, 5.874, 14.232], [5.363, 6.388, 22.692], [3.61, 9.054, 23.794], [1.864, 4.955, 24.226], [3.547, 1.464, 18.299], [1.999, 9.068, 20.232], [0.108, 7.796, 22.21], [7.198, 7.502, 20.066], [2.023, -0.006, 18.664], [3.506, 2.498, 20.065], [5.364, 4.954, 24.22], [0.109, 2.546, 22.215], [0.256, 6.769, 18.489], [3.774, 8.232, 16.64], [5.362, 1.138, 22.696], [8.862, 2.51, 24.168], [1.859, 7.762, 24.166], [5.361, 10.202, 24.223], [1.862, 10.204, 24.224], [3.611, 0.023, 22.404], [7.111, 2.546, 22.212], [6.628, 0.567, 18.335], [0.42, 8.23, 16.867], [6.834, 0.174, 20.181], [-0.021, 2.461, 20.048], [3.812, 8.032, 20.047], [4.74, 1.954, 15.062], [7.595, 1.545, 16.386], [0.111, 9.051, 23.795], [7.112, 9.05, 23.793], [8.862, 10.201, 24.225], [5.649, 3.337, 17.386], [0.152, 9.29, 18.596], [5.366, 6.524, 20.414], [5.39, 1.473, 17.051], [9.009, 6.813, 20.629], [7.112, 0.021, 22.406], [2.043, 5.265, 18.978], [9.277, 5.308, 17.966], [8.86, 7.759, 24.163], [0.266, 7.935, 20.153], [3.703, 9.251, 18.444], [7.113, 3.804, 23.793], [5.236, 1.369, 20.608], [8.86, 4.953, 24.222], [0.322, 1.383, 18.405], [0.112, 3.802, 23.799], [1.921, 1.221, 20.5], [5.36, 2.513, 24.164], [1.972, 7.347, 15.962], [0.112, 0.019, 22.405], [0.113, 5.268, 22.406], [1.86, 2.513, 24.17], [8.863, 6.387, 22.693], [3.603, 7.798, 22.21], [8.795, 1.151, 20.482], [3.61, 5.272, 22.405], [3.811, 4.271, 19.214], [9.412, 3.949, 19.337], [4.733, 10.036, 16.163], [8.937, 0.26, 17.856], [5.41, 5.35, 18.1], [9.977, 2.179, 15.533], [8.679, 4.142, 16.457], [5.311, 6.938, 16.477], [3.427, 6.759, 18.392], [8.121, 9.159, 19.443], [0.3, 0.385, 14.412], [3.929, 10.381, 14.224], [2.264, 1.96, 14.357], [0.875, 4.595, 17.484], [1.818, 9.598, 13.565], [5.959, 6.765, 14.372], [1.967, 7.4, 13.645], [0.942, 3.976, 15.469], [3.992, 8.113, 14.428], [6.418, 3.408, 11.696], [10.049, 2.123, 12.7], [7.543, 1.684, 12.487], [1.858, 9.82, 16.662]]}, "run_times": ["melt and quench of 2 cells with the learned potential PET-MAD, 64 runs (165 atoms): 2,091 to 6,829 s each on 4 vCPUs (AMD EPYC, Intel Xeon).", "r²SCAN relaxation in VASP, 128 runs (165 atoms): 1,042 to 4,880 s each on 16 vCPUs (AMD EPYC, Intel Xeon).", "HSE06 single point in VASP, 4 runs (165 atoms): 1,781 to 2,546 s each on 16 vCPUs (AMD EPYC)."]}